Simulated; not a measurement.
{"material": "amorphous Al₆₇Ta₃₃ oxide", "family": "amorphous high-κ oxides", "design": {"base": "Al", "second": "Ta", "second_percent": 33, "third": null, "third_percent": 0, "fourth": null, "fourth_percent": 0, "nitrogen": 0}, "nominal_atomic_percent": {"Al": 23.67, "O": 64.66, "Ta": 11.66}, "method": "One cell of this glass, which learned potentials quenched from the melt and DFT then relaxed. One cell's values scatter about the glass's. Springs kept the hot anions from pairing. So fast a quench leaves more disorder than a real glass has, and the composition may really crystallise or unmix. VASP then calculated the cells in r²SCAN+rVV10 at one k-point, without spin. A cell counts as relaxed if no force is over 0.15 eV/Å. A learned potential proposes how the ions follow a strain or a field, and directions in which it slides are pinned. That can leave one cell's modulus a fifth too high. The moduli are Voigt's averages, an upper bound. Neighbours are counted within 1.32 times the cation's usual distance to its three nearest anions, and their means are over the cations. The mean bond length averages each kind of bond's median. The formation energy is from the elements' crystals and molecules, whose runs had their own cutoff and k-meshes, with no correction. The electrons' responses are plain r²SCAN's. The spectrum is of independent electrons on a finer mesh, with the empty bands raised by HSE06's shift. Tauc's line is fitted where α is 30,000 to 200,000 per cm, and no gap is given where it ends well below the cells' lowest transitions. The index is at 633 nm, from ε∞ in a finite field, with that spectrum's dispersion.", "check_against_measurements": {"summary": "Against measurements on dense films and bulk glasses of oxides and oxynitrides, this method's mean error, and its root-mean-square error in a change, were: density 1% low and 5% (45 cases); Young's modulus 18% low and 21% (29 cases); index 1% high and 3% (34 cases); dielectric constant κ 3% low and 37% (76 cases); Tauc gap 13% low and 23% (31 cases, and 1 with no value). Over amorphous materials of all sorts, they were 1% high and 2% for 50 bond lengths, and 1% high and 13% for 53 coordination numbers. No formation energy or thermal conductivity was compared.", "properties": {"density": {"bar": "met", "least_change_taken_as_resolved": "12%"}, "Young's modulus": {"bar": "missed, with an error in a change of 21% (23% among films), against a bar of 11% and 64% for predicting no change", "least_change_taken_as_resolved": "26%"}, "refractive index": {"bar": "missed, with an error in a change of 4.1% among films, against a bar of 3.5% and 19% for predicting no change", "least_change_taken_as_resolved": "7%"}, "dielectric constant κ": {"bar": "missed, with an error in a change of 37% (45% among films), against a bar of 15% and 90% for predicting no change", "least_change_taken_as_resolved": "57%"}, "Tauc gap": {"bar": "missed, with an error in a change of 23%, against a bar of 9% and 39% for predicting no change", "least_change_taken_as_resolved": "26%"}, "mean bond length": {"bar": "missed, with an error in a change of 2.7% among films, against a bar of 2% and 22% for predicting no change", "least_change_taken_as_resolved": "4%"}, "mean coordination number": {"bar": "missed, with an error in a change of 13% (15% among films), against a bar of 10% and 69% for predicting no change", "least_change_taken_as_resolved": "17%"}}}, "atoms_in_the_cell": {"Al": 24, "O": 66, "Ta": 12}, "density_g_per_cm3": 5.238, "youngs_modulus_gpa": 143.763, "mean_coordination": 5.0, "mean_bond_length_angstrom": 1.892, "formation_energy_ev_per_atom": -3.132, "bulk_modulus_gpa": 114.745, "shear_modulus_gpa": 55.671, "failures": [], "structure_from_the_learned_potential": {"cubic_cell_side_angstrom": 10.755, "positions_angstrom": {"Al": [[9.888, 4.906, 10.52], [2.308, 9.269, 2.805], [1.982, 7.941, 6.967], [5.896, 5.466, 7.477], [8.635, 0.691, 0.757], [3.224, 0.72, 5.203], [5.786, 6.331, 10.482], [2.97, 6.5, 1.398], [3.19, 5.955, 9.096], [0.624, 10.216, 5.275], [1.793, 1.209, 8.259], [6.751, 8.934, 10.562], [0.051, 7.627, 0.041], [9.65, 9.321, 2.699], [1.467, 5.423, 6.296], [5.947, 5.015, 2.092], [7.294, 3.483, 10.0], [8.313, 7.04, 1.664], [6.257, 0.04, 5.706], [10.072, 2.015, 9.192], [10.695, 9.719, 8.237], [7.234, 7.257, 4.138], [10.045, 7.388, 5.021], [7.123, 0.413, 8.831]], "O": [[4.052, 2.626, 0.614], [2.767, 5.385, 5.118], [7.33, 7.242, 0.156], [4.931, 5.77, 8.944], [9.291, 8.905, 7.686], [6.266, 3.361, 2.95], [1.79, 1.537, 1.13], [0.057, 0.712, 8.141], [7.154, 10.708, 4.13], [9.588, 8.287, 1.152], [1.065, 6.783, 1.339], [2.089, 10.365, 4.333], [6.593, 2.119, 5.053], [9.398, 5.538, 1.398], [0.327, 3.952, 0.693], [6.693, 9.147, 6.051], [0.53, 3.678, 3.514], [0.549, 6.947, 6.156], [1.126, 2.525, 9.368], [5.664, 0.974, 2.407], [2.763, 4.427, 9.772], [0.366, 9.148, 9.861], [7.199, 6.05, 2.805], [2.335, 0.104, 9.595], [8.807, 3.288, 6.164], [8.427, 1.613, 8.291], [10.449, 6.248, 3.739], [3.685, 2.346, 4.487], [6.371, 0.913, 7.237], [10.376, 6.33, 9.73], [6.967, 4.021, 8.299], [3.071, 8.64, 8.247], [4.735, 6.045, 1.18], [5.166, 8.137, 10.204], [0.006, 1.128, 5.244], [9.09, 3.492, 9.845], [5.582, 7.949, 3.917], [7.197, 6.55, 8.009], [2.877, 7.137, 10.387], [3.887, 9.971, 2.555], [5.638, 3.92, 6.369], [0.611, 3.915, 6.27], [6.393, 9.313, 1.542], [8.345, 7.146, 5.554], [2.948, 7.505, 2.955], [10.137, 0.936, 10.696], [6.585, 4.665, 0.323], [3.063, 8.09, 5.601], [2.297, 6.221, 7.651], [8.896, 2.686, 3.719], [2.38, 4.739, 1.765], [7.532, 2.031, 1.145], [4.729, 10.628, 4.956], [8.3, 8.202, 3.128], [7.664, 10.53, 10.442], [0.623, 9.912, 2.149], [8.873, 0.21, 2.393], [5.287, 6.411, 6.053], [6.327, 1.957, 9.719], [2.435, 9.3, 0.803], [0.981, 9.439, 6.843], [6.814, 9.347, 8.659], [10.352, 9.057, 4.414], [4.8, 5.115, 3.62], [2.669, 1.128, 6.797], [4.763, 10.643, 10.445]], "Ta": [[10.402, 2.909, 5.003], [7.638, 8.192, 7.306], [3.514, 9.049, 9.961], [1.104, 10.737, 0.42], [5.574, 9.743, 3.12], [5.098, 3.484, 4.545], [0.369, 5.235, 2.344], [3.973, 6.788, 4.718], [2.15, 3.351, 0.345], [7.483, 1.653, 3.174], [5.378, 1.383, 0.554], [7.277, 2.696, 6.964]]}}, "structure_relaxed_by_dft": {"cubic_cell_side_angstrom": 10.71, "positions_angstrom": {"Al": [[9.797, 4.911, 10.441], [2.308, 9.269, 2.762], [2.047, 7.869, 6.891], [5.932, 5.381, 7.388], [8.508, 0.816, 0.837], [3.228, 0.711, 5.196], [5.782, 6.347, 10.335], [2.922, 6.482, 1.343], [3.177, 5.915, 9.062], [0.62, 10.182, 5.24], [1.778, 1.21, 8.238], [6.763, 8.912, 10.507], [10.645, 7.622, 0.096], [9.459, 9.304, 2.771], [1.687, 5.313, 6.239], [5.814, 4.999, 2.005], [7.264, 3.495, 9.964], [8.168, 7.015, 1.747], [6.186, 10.564, 5.797], [9.997, 1.982, 9.143], [0.042, 9.633, 8.201], [7.127, 7.004, 4.329], [10.081, 7.329, 4.988], [7.098, 0.452, 8.808]], "O": [[4.022, 2.604, 0.636], [3.261, 5.097, 5.378], [7.304, 7.215, 0.149], [4.895, 5.788, 8.796], [9.48, 8.66, 7.612], [6.029, 3.41, 2.967], [1.719, 1.549, 1.146], [0.057, 0.668, 8.104], [7.09, 0.141, 4.282], [9.438, 8.278, 1.236], [1.027, 6.809, 1.331], [2.099, 10.294, 4.309], [6.507, 2.442, 5.043], [9.29, 5.529, 1.361], [0.299, 3.97, 0.646], [6.681, 8.937, 6.067], [0.563, 3.7, 3.481], [0.82, 6.849, 5.861], [1.091, 2.499, 9.342], [5.72, 0.911, 2.325], [2.799, 4.364, 9.699], [0.313, 9.118, 9.879], [7.078, 5.974, 2.812], [2.266, 0.08, 9.571], [8.79, 3.227, 6.16], [8.393, 1.585, 8.267], [10.29, 6.228, 3.655], [3.674, 2.33, 4.488], [6.344, 0.871, 7.195], [10.265, 6.358, 9.681], [7.071, 4.088, 8.23], [3.058, 8.627, 8.191], [4.683, 6.114, 1.062], [5.186, 8.168, 10.032], [0.002, 1.126, 5.187], [9.052, 3.47, 9.792], [5.55, 7.911, 3.895], [7.111, 6.555, 8.064], [2.843, 7.13, 10.316], [3.958, 9.824, 2.596], [5.398, 3.794, 6.596], [0.708, 3.886, 6.192], [6.391, 9.162, 1.537], [8.45, 7.011, 5.631], [2.909, 7.435, 2.978], [9.994, 0.908, 10.657], [6.5, 4.693, 0.262], [3.307, 7.868, 5.676], [2.233, 6.198, 7.665], [8.855, 2.773, 3.65], [2.335, 4.754, 1.716], [7.454, 2.224, 1.128], [4.691, 10.514, 4.997], [8.135, 8.134, 3.277], [7.356, 10.688, 10.553], [0.57, 9.868, 2.162], [8.716, 0.239, 2.434], [5.836, 6.073, 5.549], [6.242, 2.048, 9.571], [2.423, 9.295, 0.846], [1.057, 9.366, 6.767], [7.108, 9.345, 8.668], [10.271, 9.028, 4.424], [4.516, 5.13, 3.347], [2.647, 1.122, 6.777], [4.692, 10.64, 10.336]], "Ta": [[10.354, 2.914, 4.965], [7.773, 8.062, 7.287], [3.483, 9.031, 9.908], [1.015, 10.692, 0.453], [5.674, 9.72, 3.109], [4.844, 3.701, 4.672], [0.31, 5.224, 2.288], [4.089, 6.754, 4.485], [2.128, 3.332, 0.333], [7.304, 1.86, 3.254], [5.394, 1.397, 0.485], [7.194, 2.693, 6.938]]}}, "run_times": ["melt and quench on the learned potential PET-MAD-S 1.6 (with VASP's single points, to correct its pressure), 6 runs (96 to 102 atoms): 2,955 to 7,407 s each on 4 vCPUs (AMD EPYC, Intel Xeon).", "r²SCAN+rVV10 relaxation in VASP, 6 runs (96 to 102 atoms): 256 to 837 s each on 16 vCPUs (AMD EPYC, Intel Xeon).", "r²SCAN response to a field in VASP, 4 runs (102 atoms): 741 to 1,943 s each on 16 vCPUs (AMD EPYC, Intel Xeon).", "r²SCAN+rVV10 force constants in VASP, 4 runs (102 atoms): 464 to 2,838 s each on 16 vCPUs (AMD EPYC, Intel Xeon).", "r²SCAN+rVV10 elastic constants in VASP, 6 runs (96 to 102 atoms): 625 to 1,317 s each on 16 vCPUs (AMD EPYC, Intel Xeon).", "HSE06 levels in VASP, 4 runs (102 atoms): 121 to 168 s each on 16 vCPUs (AMD EPYC, Intel Xeon).", "r²SCAN optical spectrum in VASP, 4 runs (102 atoms): 426 to 639 s each on 16 vCPUs (AMD EPYC, Intel Xeon)."]}